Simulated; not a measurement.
{"formula": "InAlAs2", "space_group": "P-4m2", "property": "point defect", "of": {"defect": "Al vacancy"}, "method": {"name": "HSE06 supercell at one k-point, with the atoms held where r²SCAN+rVV10 left them after a search in PBEsol, and corrected for its size", "program": "VASP 6.6.1, with our DFT code for the band gap and the permittivities, and pydefect 0.10.1 for the correction", "known_error": "This sort of defect wasn't checked systematically, but donors' levels deeper than 0.1 eV were 0.3 eV from measured ones on average, and anion vacancies' 0.5 eV; it binds localised holes less deeply than our study in r²SCAN, by up to 2 eV in the widest gaps."}, "notes": ["Charges from +3 to −3 were calculated, in a supercell of 48 atoms whose images lie 11.0 Å apart. There, at one mean-value k-point, away from Γ, VASP relaxed 41 defect structures with PBEsol, and then, with r²SCAN+rVV10, the best at each charge that the defect held. A relaxation stops, often at its first step in the second functional, once it is predicted to gain under 4 meV more in the first or 8 meV in the second, and that gain is counted. One that runs out of steps may have up to 50 meV left. The size correction (after Kumagai and Oba) uses a static permittivity of 12.1 to 12.3 by axis.", "The remaining notes are on the crystal's structure and ground state.", "The gap in r²SCAN+rVV10 is typically 20 to 30% too narrow, by our tests."], "caution": "Some of these results are doubtful; see the notes after them.", "structure": {"cell": {"a": 4.144, "c": 5.875}, "sites": [["In", "1a", 0, 0, 0], ["Al", "1c", 0.5, 0.5, 0.5], ["As", "2g", 0, 0.5, 0.2714]], "relaxed_in": "r²SCAN+rVV10", "starting_structure": "a calculated one, made by putting other elements into a structure from the Materials Project or the Crystallography Open Database and relaxing it with the learned potential PET-OMat"}, "values": {"host_band_gap_eV": 1.53, "stable_charges": [3, 1, -2, -3], "transition_levels": [{"charges": "+3/+1", "above_valence_band_eV": 0.11, "below_conduction_band_eV": 1.42}, {"charges": "+1/-2", "above_valence_band_eV": 0.88, "below_conduction_band_eV": 0.65}, {"charges": "-2/-3", "above_valence_band_eV": 1.01, "below_conduction_band_eV": 0.52}]}, "ground_state": {"method": "r²SCAN+rVV10", "program": "our DFT code", "energy_above_hull_meV_per_atom": 12, "magnetic_order": "none"}, "notes_on_the_results": {"notes": ["VASP then ran HSE06 on eight of the defect's structures and on the perfect cell, with the atoms held. Those are the states that were stable in r²SCAN or might become so, and the hybrid hasn't tested any other charge. The valence-band top is the perfect cell's highest level, moved by r²SCAN's step from its k-point to the true top, and the gap of 1.5 eV is HSE06's by our DFT code.", "As the Fermi level rises through the gap, the defect's charge goes from +3 to +1, then −2, then −3. (+3/+1) lies 0.11 eV above the valence-band top and 1.42 eV below the conduction-band bottom. It takes more than one electron at once (negative U), and there the charge +2 lies 0.23 eV higher. (+1/−2) lies 0.88 eV above the valence-band top and 0.65 eV below the conduction-band bottom. It takes more than one electron at once (negative U), and there the charge 0 lies 0.21 eV higher and −1 lies 0.21 eV higher. (−2/−3) lies 1.01 eV above the valence-band top and 0.52 eV below the conduction-band bottom.", "Counting from the valence-band top, the study from r²SCAN+rVV10's energies, in the same gap, has (+1/−2) at 0.72 eV; (−2/−3) at 1.03 eV. That study's energy at a charge of −2 isn't plain r²SCAN's, whose self-interaction tends to spread a carrier. The trapped hole's energy is taken from its orbital, as calculated in the same structure without that carrier. Not all of that study's levels are settled.", "At a charge of −3, its 4 nearest As (at first 2.47 Å away) move about 0.25 Å inwards. At a charge of −2, with one unpaired electron and 56% of the atoms' spin on one As, its 4 nearest As (at first 2.47 Å away) move by up to 0.1 Å outwards and 0.3 Å inwards. At a charge of +1, one As atom nearby moves 2.4 Å, into the empty site, and then has 3 As at 2.50 Å. At a charge of +3, one As atom nearby moves 2.3 Å, into the empty site, and then has 3 As at 2.47 to 2.49 Å.", "With self-interaction taken out, the study in r²SCAN traps a hole 1.03 eV from the valence-band top, at a charge of −2. Methods can differ by half an eV or more on such a carrier, even on one structure.", "At a charge of −1 or above, the vacancy's holes can bond the anions around it in many ways. So further starting structures brought those anions together, or moved one towards the empty site. The most promising new structures, if any, were also relaxed in r²SCAN+rVV10, and count where it finds them clearly lower. A still lower one isn't ruled out. That near the valence-band top, and at so high a charge, (+3/+1) may not lie in the gap at all, given the error of the correction for the cell's size.", "At a charge of +1 and +3 it has in effect become As on Al's site beside a vacancy of As. No barrier to that change was calculated, so a plain vacancy may persist, with other levels. Only the nearest neighbours are listed, so longer bonds may be left out.", "The remaining notes are on the crystal's structure and ground state.", "Another structure of this formula, one from Alexandria in space group I-42d, lies 12 meV per atom below the crystal."]}, "run_times": {"this_property": ["Our DFT code, r²SCAN single point, 2 runs (4 atoms): 4 s (96 k-points) and 5 s (392 k-points) on 4 vCPUs (AMD EPYC).", "Our DFT code, r²SCAN single point with band energies, 3 runs (4 atoms): from 3 s (96 k-points, bands at 14 k-points) to 5 s (96 k-points, bands at 78 k-points) on 4 vCPUs (AMD EPYC), summing to 12 s.", "Our DFT code, HSE06 single point with band energies (4 atoms, 245 k-points, bands at 4 k-points): 38 s on 16 vCPUs (AMD EPYC).", "Our DFT code, r²SCAN DFPT Γ-point phonons, permittivity and Born charges with their ground state (4 atoms, 216 k-points, 1,000-point k-mesh for the density and further k-points of its own for the field's response): 79 s on 4 vCPUs (Intel Xeon 6975P-C).", "pydefect, finite-size charge corrections, 55 runs: 2 to 4 s each on 4 vCPUs, summing to 2.1 min.", "Its runs, timed or not, include those on the perfect crystal, and the semilocal search for the defect's structures."]}}